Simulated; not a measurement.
{"series": "A molecule breaks one of a surface atom's bonds (the etchant: HF; the proton's relay: none; the surface: Si(100)-(2×1), with one H on each dimer atom; the site: 1; the atom's end groups at first: (OH); the kind of bond: one to the solid; the earlier steps' gas: H₂O)", "what_changes": "the number of earlier steps on that atom, and where an atom has unlike bonds the one that breaks", "about": "These values are gathered from the members' own records, and the series may have further members that aren't given here. A pair of members is compared in the methods that have both. The methods disagree on it if two put it in opposite orders, each by more than any stated margin, and it's otherwise too close to tell if one is within that margin. Signs are counted likewise. A percentage is null where the mean size is within the margin. Agreement between methods doesn't show that they're right.", "quantities": [{"quantity": "the barrier from the lowest earlier minimum on the surface to the saddle, in eV", "methods_and_checks": ["Plane-wave PAW DFT on slabs in the DFT code, with no zero-point terms. A learned potential proposed the structures, r²SCAN+rVV10 converged them, and any other method is a single point on those. Where 17 saddles from the same search were set against experiments, mostly for small molecules on silicon and metals, r²SCAN+rVV10's energy from the gas was off by 0.38 eV on average (70% of their mean size), and too low in 16. Against seven measured activation energies of eliminations from silanes, halodisilanes and germanes in the gas, r²SCAN+rVV10 with zero-point terms was off by 0.18 eV on average (8%), and missed our mark on the changes between like reactions (0.28 eV off, or about 100% of their mean size). On those molecules ωB97M-V (7%) and CCSD(T) (5%) met our marks. The highest step of one atom's removal didn't predict the measured activation energies of eight whole etches of Si and SiO₂, and missed our mark. Three of those, all by halogens or their atoms, had a stage for which no path to a stable product was found, and the other five were off by 0.8 eV on average (about 80%). RPBE has no dispersion term, so can put a state that dispersion binds, as it does a large adsorbed molecule, far too high. The methods' agreement is therefore also counted without it. A value “on a cluster” is a hybrid's on the slab, corrected to the named method on a cluster that is cut from it, and so isn't independent of that hybrid's."], "members": [{"member": "0, (*Si)₂(*SiH)Si(OH), bond to *SiH (a dimer bond)", "note": "Its own record lists a doubt.", "r²SCAN+rVV10": 1.59, "CCSD(T) on a cluster": 1.89, "HSE06-D3(BJ)": 1.71, "rev-vdW-DF2": 1.5, "RPBE": 1.58, "ωB97M-V": 1.75}, {"member": "1, (*Si)₂Si(OH)₂, bond to *Si (a back bond)", "note": "Its own record lists a doubt.", "r²SCAN+rVV10": 1.47, "CCSD(T) on a cluster": 1.78, "HSE06-D3(BJ)": 1.65, "rev-vdW-DF2": 1.43, "RPBE": 1.48, "ωB97M-V": 1.65}, {"member": "2, (*Si)Si(OH)₃, bond to *Si (a back bond)", "note": "Its own record lists a doubt. Earlier steps left its group in a pit, and the value includes the relief of any strain there. A proton is held on the way by the surface's own O, so the surface helps this path as a base or a relay would. ", "r²SCAN+rVV10": 1.15, "CCSD(T) on a cluster": 1.3, "HSE06-D3(BJ)": 1.23, "rev-vdW-DF2": 1.14, "RPBE": 1.31, "ωB97M-V": 1.22}], "agreement": {"margin": 0.03, "all methods but CCSD(T) on a cluster and RPBE": {"on_each_member's_sign": {"agree": 3, "disagree": 0}, "on_each_pair's_order": {"agree": 3, "disagree": 0}}, "all methods": {"on_each_member's_sign": {"agree": 3, "disagree": 0}, "on_each_pair's_order": {"agree": 3, "disagree": 0}}, "HSE06-D3(BJ) against r²SCAN+rVV10": {"on_each_member's_sign": {"agree": 3, "disagree": 0}, "on_each_pair's_order": {"agree": 3, "disagree": 0}, "mean_difference": 0.127, "mean_absolute_difference_as_percent_of_the_mean_size": 9.0, "mean_absolute_difference_in_changes_between_members_as_percent_of_their_mean_size": 22.7}, "rev-vdW-DF2 against r²SCAN+rVV10": {"on_each_member's_sign": {"agree": 3, "disagree": 0}, "on_each_pair's_order": {"agree": 3, "disagree": 0}, "mean_difference": -0.0467, "mean_absolute_difference_as_percent_of_the_mean_size": 3.3, "mean_absolute_difference_in_changes_between_members_as_percent_of_their_mean_size": 18.2}, "ωB97M-V against r²SCAN+rVV10": {"on_each_member's_sign": {"agree": 3, "disagree": 0}, "on_each_pair's_order": {"agree": 3, "disagree": 0}, "mean_difference": 0.137, "mean_absolute_difference_as_percent_of_the_mean_size": 9.7, "mean_absolute_difference_in_changes_between_members_as_percent_of_their_mean_size": 25.0}, "CCSD(T) on a cluster against r²SCAN+rVV10": {"on_each_member's_sign": {"agree": 3, "disagree": 0}, "on_each_pair's_order": {"agree": 3, "disagree": 0}, "mean_difference": 0.253, "mean_absolute_difference_as_percent_of_the_mean_size": 18.1, "mean_absolute_difference_in_changes_between_members_as_percent_of_their_mean_size": 36.4}, "RPBE against r²SCAN+rVV10": {"on_each_member's_sign": {"agree": 3, "disagree": 0}, "on_each_pair's_order": {"agree": 3, "disagree": 0}, "mean_difference": 0.0533, "mean_absolute_difference_as_percent_of_the_mean_size": 4.3, "mean_absolute_difference_in_changes_between_members_as_percent_of_their_mean_size": 38.6}}}, {"quantity": "the largest rise on the whole way from the reactants to the products, any desorption included, in eV", "methods_and_checks": ["Plane-wave PAW DFT on slabs in the DFT code, with no zero-point terms. A learned potential proposed the structures, r²SCAN+rVV10 converged them, and any other method is a single point on those. Where 17 saddles from the same search were set against experiments, mostly for small molecules on silicon and metals, r²SCAN+rVV10's energy from the gas was off by 0.38 eV on average (70% of their mean size), and too low in 16. Against seven measured activation energies of eliminations from silanes, halodisilanes and germanes in the gas, r²SCAN+rVV10 with zero-point terms was off by 0.18 eV on average (8%), and missed our mark on the changes between like reactions (0.28 eV off, or about 100% of their mean size). On those molecules ωB97M-V (7%) and CCSD(T) (5%) met our marks. The highest step of one atom's removal didn't predict the measured activation energies of eight whole etches of Si and SiO₂, and missed our mark. Three of those, all by halogens or their atoms, had a stage for which no path to a stable product was found, and the other five were off by 0.8 eV on average (about 80%). RPBE has no dispersion term, so can put a state that dispersion binds, as it does a large adsorbed molecule, far too high. The methods' agreement is therefore also counted without it. A value “on a cluster” is a hybrid's on the slab, corrected to the named method on a cluster that is cut from it, and so isn't independent of that hybrid's."], "members": [{"member": "0, (*Si)₂(*SiH)Si(OH), bond to *SiH (a dimer bond)", "note": "Its own record lists a doubt.", "r²SCAN+rVV10": 1.59, "CCSD(T) on a cluster": 1.89, "HSE06-D3(BJ)": 1.71, "rev-vdW-DF2": 1.5, "RPBE": 1.58, "ωB97M-V": 1.75}, {"member": "1, (*Si)₂Si(OH)₂, bond to *Si (a back bond)", "note": "Its own record lists a doubt.", "r²SCAN+rVV10": 1.47, "CCSD(T) on a cluster": 1.78, "HSE06-D3(BJ)": 1.65, "rev-vdW-DF2": 1.43, "RPBE": 1.48, "ωB97M-V": 1.65}, {"member": "2, (*Si)Si(OH)₃, bond to *Si (a back bond)", "note": "Its own record lists a doubt. Earlier steps left its group in a pit, and the value includes the relief of any strain there. A proton is held on the way by the surface's own O, so the surface helps this path as a base or a relay would. ", "r²SCAN+rVV10": 1.15, "CCSD(T) on a cluster": 1.3, "HSE06-D3(BJ)": 1.23, "rev-vdW-DF2": 1.14, "RPBE": 1.31, "ωB97M-V": 1.22}], "agreement": {"margin": 0.03, "all methods but CCSD(T) on a cluster and RPBE": {"on_each_member's_sign": {"agree": 3, "disagree": 0}, "on_each_pair's_order": {"agree": 3, "disagree": 0}}, "all methods": {"on_each_member's_sign": {"agree": 3, "disagree": 0}, "on_each_pair's_order": {"agree": 3, "disagree": 0}}, "HSE06-D3(BJ) against r²SCAN+rVV10": {"on_each_member's_sign": {"agree": 3, "disagree": 0}, "on_each_pair's_order": {"agree": 3, "disagree": 0}, "mean_difference": 0.127, "mean_absolute_difference_as_percent_of_the_mean_size": 9.0, "mean_absolute_difference_in_changes_between_members_as_percent_of_their_mean_size": 22.7}, "rev-vdW-DF2 against r²SCAN+rVV10": {"on_each_member's_sign": {"agree": 3, "disagree": 0}, "on_each_pair's_order": {"agree": 3, "disagree": 0}, "mean_difference": -0.0467, "mean_absolute_difference_as_percent_of_the_mean_size": 3.3, "mean_absolute_difference_in_changes_between_members_as_percent_of_their_mean_size": 18.2}, "ωB97M-V against r²SCAN+rVV10": {"on_each_member's_sign": {"agree": 3, "disagree": 0}, "on_each_pair's_order": {"agree": 3, "disagree": 0}, "mean_difference": 0.137, "mean_absolute_difference_as_percent_of_the_mean_size": 9.7, "mean_absolute_difference_in_changes_between_members_as_percent_of_their_mean_size": 25.0}, "CCSD(T) on a cluster against r²SCAN+rVV10": {"on_each_member's_sign": {"agree": 3, "disagree": 0}, "on_each_pair's_order": {"agree": 3, "disagree": 0}, "mean_difference": 0.253, "mean_absolute_difference_as_percent_of_the_mean_size": 18.1, "mean_absolute_difference_in_changes_between_members_as_percent_of_their_mean_size": 36.4}, "RPBE against r²SCAN+rVV10": {"on_each_member's_sign": {"agree": 3, "disagree": 0}, "on_each_pair's_order": {"agree": 3, "disagree": 0}, "mean_difference": 0.0533, "mean_absolute_difference_as_percent_of_the_mean_size": 4.3, "mean_absolute_difference_in_changes_between_members_as_percent_of_their_mean_size": 38.6}}}, {"quantity": "the saddle's energy from the gas, in eV", "methods_and_checks": ["Plane-wave PAW DFT on slabs in the DFT code, with no zero-point terms. A learned potential proposed the structures, r²SCAN+rVV10 converged them, and any other method is a single point on those. Where 17 saddles from the same search were set against experiments, mostly for small molecules on silicon and metals, r²SCAN+rVV10's energy from the gas was off by 0.38 eV on average (70% of their mean size), and too low in 16. Against seven measured activation energies of eliminations from silanes, halodisilanes and germanes in the gas, r²SCAN+rVV10 with zero-point terms was off by 0.18 eV on average (8%), and missed our mark on the changes between like reactions (0.28 eV off, or about 100% of their mean size). On those molecules ωB97M-V (7%) and CCSD(T) (5%) met our marks. The highest step of one atom's removal didn't predict the measured activation energies of eight whole etches of Si and SiO₂, and missed our mark. Three of those, all by halogens or their atoms, had a stage for which no path to a stable product was found, and the other five were off by 0.8 eV on average (about 80%). RPBE has no dispersion term, so can put a state that dispersion binds, as it does a large adsorbed molecule, far too high. The methods' agreement is therefore also counted without it. A value “on a cluster” is a hybrid's on the slab, corrected to the named method on a cluster that is cut from it, and so isn't independent of that hybrid's."], "members": [{"member": "0, (*Si)₂(*SiH)Si(OH), bond to *SiH (a dimer bond)", "note": "Its own record lists a doubt.", "r²SCAN+rVV10": 1.05, "CCSD(T) on a cluster": 1.4, "HSE06-D3(BJ)": 1.22, "rev-vdW-DF2": 1.0, "RPBE": 1.39, "ωB97M-V": 1.23}, {"member": "1, (*Si)₂Si(OH)₂, bond to *Si (a back bond)", "note": "Its own record lists a doubt.", "r²SCAN+rVV10": 1.01, "CCSD(T) on a cluster": 1.39, "HSE06-D3(BJ)": 1.26, "rev-vdW-DF2": 1.03, "RPBE": 1.41, "ωB97M-V": 1.23}, {"member": "2, (*Si)Si(OH)₃, bond to *Si (a back bond)", "note": "Its own record lists a doubt. Earlier steps left its group in a pit, and the value includes the relief of any strain there. A proton is held on the way by the surface's own O, so the surface helps this path as a base or a relay would. ", "r²SCAN+rVV10": 0.68, "CCSD(T) on a cluster": 0.91, "HSE06-D3(BJ)": 0.8, "rev-vdW-DF2": 0.7, "RPBE": 1.06, "ωB97M-V": 0.8}], "agreement": {"margin": 0.03, "all methods but CCSD(T) on a cluster and RPBE": {"on_each_member's_sign": {"agree": 3, "disagree": 0}, "on_each_pair's_order": {"agree": 2, "disagree": 1}}, "all methods": {"on_each_member's_sign": {"agree": 3, "disagree": 0}, "on_each_pair's_order": {"agree": 2, "disagree": 1}}, "HSE06-D3(BJ) against r²SCAN+rVV10": {"on_each_member's_sign": {"agree": 3, "disagree": 0}, "on_each_pair's_order": {"agree": 2, "disagree": 1}, "mean_difference": 0.18, "mean_absolute_difference_as_percent_of_the_mean_size": 19.7, "mean_absolute_difference_in_changes_between_members_as_percent_of_their_mean_size": 35.1}, "rev-vdW-DF2 against r²SCAN+rVV10": {"on_each_member's_sign": {"agree": 3, "disagree": 0}, "on_each_pair's_order": {"agree": 2, "disagree": 0, "too_close_to_tell": 1}, "mean_difference": -0.00333, "mean_absolute_difference_as_percent_of_the_mean_size": 3.3, "mean_absolute_difference_in_changes_between_members_as_percent_of_their_mean_size": 18.9}, "ωB97M-V against r²SCAN+rVV10": {"on_each_member's_sign": {"agree": 3, "disagree": 0}, "on_each_pair's_order": {"agree": 2, "disagree": 0, "too_close_to_tell": 1}, "mean_difference": 0.173, "mean_absolute_difference_as_percent_of_the_mean_size": 19.0, "mean_absolute_difference_in_changes_between_members_as_percent_of_their_mean_size": 27.0}, "CCSD(T) on a cluster against r²SCAN+rVV10": {"on_each_member's_sign": {"agree": 3, "disagree": 0}, "on_each_pair's_order": {"agree": 2, "disagree": 0, "too_close_to_tell": 1}, "mean_difference": 0.32, "mean_absolute_difference_as_percent_of_the_mean_size": 35.0, "mean_absolute_difference_in_changes_between_members_as_percent_of_their_mean_size": 40.5}, "RPBE against r²SCAN+rVV10": {"on_each_member's_sign": {"agree": 3, "disagree": 0}, "on_each_pair's_order": {"agree": 2, "disagree": 0, "too_close_to_tell": 1}, "mean_difference": 0.373, "mean_absolute_difference_as_percent_of_the_mean_size": 40.9, "mean_absolute_difference_in_changes_between_members_as_percent_of_their_mean_size": 16.2}}}, {"quantity": "the adsorption energy, in eV", "methods_and_checks": ["Plane-wave PAW DFT on slabs in the DFT code, with no zero-point terms. A learned potential proposed the structures, r²SCAN+rVV10 converged them, and any other method is a single point on those. Where 17 saddles from the same search were set against experiments, mostly for small molecules on silicon and metals, r²SCAN+rVV10's energy from the gas was off by 0.38 eV on average (70% of their mean size), and too low in 16. Against seven measured activation energies of eliminations from silanes, halodisilanes and germanes in the gas, r²SCAN+rVV10 with zero-point terms was off by 0.18 eV on average (8%), and missed our mark on the changes between like reactions (0.28 eV off, or about 100% of their mean size). On those molecules ωB97M-V (7%) and CCSD(T) (5%) met our marks. The highest step of one atom's removal didn't predict the measured activation energies of eight whole etches of Si and SiO₂, and missed our mark. Three of those, all by halogens or their atoms, had a stage for which no path to a stable product was found, and the other five were off by 0.8 eV on average (about 80%). RPBE has no dispersion term, so can put a state that dispersion binds, as it does a large adsorbed molecule, far too high. The methods' agreement is therefore also counted without it. A value “on a cluster” is a hybrid's on the slab, corrected to the named method on a cluster that is cut from it, and so isn't independent of that hybrid's."], "members": [{"member": "0, (*Si)₂(*SiH)Si(OH), bond to *SiH (a dimer bond)", "note": "Its own record lists a doubt.", "r²SCAN+rVV10": -0.54, "CCSD(T) on a cluster": -0.5, "HSE06-D3(BJ)": -0.48, "rev-vdW-DF2": -0.5, "RPBE": -0.19, "ωB97M-V": -0.52}, {"member": "1, (*Si)₂Si(OH)₂, bond to *Si (a back bond)", "note": "Its own record lists a doubt.", "r²SCAN+rVV10": -0.45, "CCSD(T) on a cluster": -0.39, "HSE06-D3(BJ)": -0.39, "rev-vdW-DF2": -0.4, "RPBE": -0.07, "ωB97M-V": -0.41}, {"member": "2, (*Si)Si(OH)₃, bond to *Si (a back bond)", "note": "Its own record lists a doubt. Earlier steps left its group in a pit, and the value includes the relief of any strain there.", "r²SCAN+rVV10": -0.47, "CCSD(T) on a cluster": -0.4, "HSE06-D3(BJ)": -0.43, "rev-vdW-DF2": -0.43, "RPBE": -0.24, "ωB97M-V": -0.41}], "agreement": {"margin": 0.03, "all methods but CCSD(T) on a cluster and RPBE": {"on_each_member's_sign": {"agree": 3, "disagree": 0}, "on_each_pair's_order": {"agree": 2, "disagree": 0, "too_close_to_tell": 1}}, "all methods": {"on_each_member's_sign": {"agree": 3, "disagree": 0}, "on_each_pair's_order": {"agree": 1, "disagree": 1, "too_close_to_tell": 1}}, "HSE06-D3(BJ) against r²SCAN+rVV10": {"on_each_member's_sign": {"agree": 3, "disagree": 0}, "on_each_pair's_order": {"agree": 2, "disagree": 0, "too_close_to_tell": 1}, "mean_difference": 0.0533, "mean_absolute_difference_as_percent_of_the_mean_size": 11.0, "mean_absolute_difference_in_changes_between_members_as_percent_of_their_mean_size": 22.2}, "rev-vdW-DF2 against r²SCAN+rVV10": {"on_each_member's_sign": {"agree": 3, "disagree": 0}, "on_each_pair's_order": {"agree": 2, "disagree": 0, "too_close_to_tell": 1}, "mean_difference": 0.0433, "mean_absolute_difference_as_percent_of_the_mean_size": 8.9, "mean_absolute_difference_in_changes_between_members_as_percent_of_their_mean_size": 11.1}, "ωB97M-V against r²SCAN+rVV10": {"on_each_member's_sign": {"agree": 3, "disagree": 0}, "on_each_pair's_order": {"agree": 2, "disagree": 0, "too_close_to_tell": 1}, "mean_difference": 0.04, "mean_absolute_difference_as_percent_of_the_mean_size": 8.2, "mean_absolute_difference_in_changes_between_members_as_percent_of_their_mean_size": 44.4}, "CCSD(T) on a cluster against r²SCAN+rVV10": {"on_each_member's_sign": {"agree": 3, "disagree": 0}, "on_each_pair's_order": {"agree": 2, "disagree": 0, "too_close_to_tell": 1}, "mean_difference": 0.0567, "mean_absolute_difference_as_percent_of_the_mean_size": 11.6, "mean_absolute_difference_in_changes_between_members_as_percent_of_their_mean_size": 33.3}, "RPBE against r²SCAN+rVV10": {"on_each_member's_sign": {"agree": 3, "disagree": 0}, "on_each_pair's_order": {"agree": 1, "disagree": 1, "too_close_to_tell": 1}, "mean_difference": 0.32, "mean_absolute_difference_as_percent_of_the_mean_size": 65.8, "mean_absolute_difference_in_changes_between_members_as_percent_of_their_mean_size": 166.7}}}, {"quantity": "the reaction energy, in eV", "methods_and_checks": ["Plane-wave PAW DFT on slabs in the DFT code, with no zero-point terms. A learned potential proposed the structures, r²SCAN+rVV10 converged them, and any other method is a single point on those. Where 17 saddles from the same search were set against experiments, mostly for small molecules on silicon and metals, r²SCAN+rVV10's energy from the gas was off by 0.38 eV on average (70% of their mean size), and too low in 16. Against seven measured activation energies of eliminations from silanes, halodisilanes and germanes in the gas, r²SCAN+rVV10 with zero-point terms was off by 0.18 eV on average (8%), and missed our mark on the changes between like reactions (0.28 eV off, or about 100% of their mean size). On those molecules ωB97M-V (7%) and CCSD(T) (5%) met our marks. The highest step of one atom's removal didn't predict the measured activation energies of eight whole etches of Si and SiO₂, and missed our mark. Three of those, all by halogens or their atoms, had a stage for which no path to a stable product was found, and the other five were off by 0.8 eV on average (about 80%). RPBE has no dispersion term, so can put a state that dispersion binds, as it does a large adsorbed molecule, far too high. The methods' agreement is therefore also counted without it. A value “on a cluster” is a hybrid's on the slab, corrected to the named method on a cluster that is cut from it, and so isn't independent of that hybrid's."], "members": [{"member": "0, (*Si)₂(*SiH)Si(OH), bond to *SiH (a dimer bond)", "note": "Its own record lists a doubt.", "r²SCAN+rVV10": -1.59, "CCSD(T) on a cluster": -1.58, "HSE06-D3(BJ)": -1.39, "rev-vdW-DF2": -1.43, "RPBE": -0.93, "ωB97M-V": -1.66}, {"member": "1, (*Si)₂Si(OH)₂, bond to *Si (a back bond)", "note": "Its own record lists a doubt.", "r²SCAN+rVV10": -1.32, "CCSD(T) on a cluster": -1.29, "HSE06-D3(BJ)": -1.08, "rev-vdW-DF2": -1.14, "RPBE": -0.76, "ωB97M-V": -1.37}, {"member": "2, (*Si)Si(OH)₃, bond to *Si (a back bond)", "note": "Its own record lists a doubt. Earlier steps left its group in a pit, and the value includes the relief of any strain there.", "r²SCAN+rVV10": -1.55, "CCSD(T) on a cluster": -1.53, "HSE06-D3(BJ)": -1.3, "rev-vdW-DF2": -1.41, "RPBE": -2.07, "ωB97M-V": -1.52}], "agreement": {"margin": 0.03, "all methods but CCSD(T) on a cluster and RPBE": {"on_each_member's_sign": {"agree": 3, "disagree": 0}, "on_each_pair's_order": {"agree": 2, "disagree": 0, "too_close_to_tell": 1}}, "all methods": {"on_each_member's_sign": {"agree": 3, "disagree": 0}, "on_each_pair's_order": {"agree": 2, "disagree": 1}}, "HSE06-D3(BJ) against r²SCAN+rVV10": {"on_each_member's_sign": {"agree": 3, "disagree": 0}, "on_each_pair's_order": {"agree": 3, "disagree": 0}, "mean_difference": 0.23, "mean_absolute_difference_as_percent_of_the_mean_size": 15.5, "mean_absolute_difference_in_changes_between_members_as_percent_of_their_mean_size": 18.5}, "rev-vdW-DF2 against r²SCAN+rVV10": {"on_each_member's_sign": {"agree": 3, "disagree": 0}, "on_each_pair's_order": {"agree": 2, "disagree": 0, "too_close_to_tell": 1}, "mean_difference": 0.16, "mean_absolute_difference_as_percent_of_the_mean_size": 10.8, "mean_absolute_difference_in_changes_between_members_as_percent_of_their_mean_size": 14.8}, "ωB97M-V against r²SCAN+rVV10": {"on_each_member's_sign": {"agree": 3, "disagree": 0}, "on_each_pair's_order": {"agree": 3, "disagree": 0}, "mean_difference": -0.03, "mean_absolute_difference_as_percent_of_the_mean_size": 3.4, "mean_absolute_difference_in_changes_between_members_as_percent_of_their_mean_size": 37.0}, "CCSD(T) on a cluster against r²SCAN+rVV10": {"on_each_member's_sign": {"agree": 3, "disagree": 0}, "on_each_pair's_order": {"agree": 3, "disagree": 0}, "mean_difference": 0.02, "mean_absolute_difference_as_percent_of_the_mean_size": 1.3, "mean_absolute_difference_in_changes_between_members_as_percent_of_their_mean_size": 7.4}, "RPBE against r²SCAN+rVV10": {"on_each_member's_sign": {"agree": 3, "disagree": 0}, "on_each_pair's_order": {"agree": 2, "disagree": 1}, "mean_difference": 0.233, "mean_absolute_difference_as_percent_of_the_mean_size": 39.0, "mean_absolute_difference_in_changes_between_members_as_percent_of_their_mean_size": 437.0}}}]}